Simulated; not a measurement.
{"formula": "BaSr2LaSe4", "space_group": "P2/m", "property": "plasma frequency and Fermi velocity", "method": {"name": "r²SCAN+rVV10", "program": "The DFT code and BoltzTraP2 26.3.1", "known_error": "In our tests on 28 metals, its plasma frequencies missed the measured ones by 13% in the median and were mostly too high, most of all in the magnets Fe and FeSn, at 1.7 and 2.6 times the measured."}, "notes": ["BoltzTraP2 interpolated the bands from 638 irreducible k-points. The sums over the Fermi surface are at 300 K, without spin–orbit coupling. The plasma frequency is Drude's, unscreened. All electrons are taken to have one mean free path λ, which isn't calculated. Correlations that make electrons heavier are left out."], "structure": {"cell": {"a": 7.673, "b": 4.417, "c": 7.719, "beta": 109.25}, "sites": [["Ba", "1a", 0, 0, 0], ["Sr", "1e", 0.5, 0.5, 0], ["Sr", "1g", 0.5, 0, 0.5], ["La", "1f", 0, 0.5, 0.5], ["Se", "2m", 0.2502, 0, 0.7402], ["Se", "2n", 0.2561, 0.5, 0.2647]], "relaxed_in": "r²SCAN+rVV10", "starting_structure": "a calculated one from the Alexandria database"}, "values": {"plasma_frequency_eV": 2.97, "rms_fermi_velocity_1e5_m_per_s": 6.03, "resistivity_times_mean_free_path_1e-16_ohm_m2": 33.8, "lowest_plasma_frequency_eV": 2.8, "highest_plasma_frequency_eV": 3.09, "resistivity_times_mean_free_path_along_best_axis_1e-16_ohm_m2": 31.7, "resistivity_times_mean_free_path_along_worst_axis_1e-16_ohm_m2": 39.2}, "ground_state": {"method": "r²SCAN+rVV10", "program": "dft", "energy_above_hull_meV_per_atom": 51, "magnetic_order": "none"}, "notes_on_the_results": {"notes": ["The plasma frequency is 3.09 eV along b, 3.01 at 7° from [101] and 2.80 at 7° from [10−1], with a root mean square of 2.97. On their own k-mesh, these sums have 0.29 states per eV and atom at the Fermi level.", "The resistivity times λ is 39.2 × 10⁻¹⁶ Ω m² at 2° from [10−1] and 31.7 across that direction, with a harmonic mean of 33.8."]}, "run_times": {"this_property": ["r²SCAN+rVV10 single point with band energies, 5 runs (8 atoms, 200 k-points): from 10 s (bands at 320 k-points) to 22 s (bands at 638 k-points) on 16 vCPUs (AMD EPYC), summing to 80 s.", "BoltzTraP2, band interpolation and Boltzmann transport, 3 runs (8 atoms, 3 bands): from 3 s (91 irreducible k-points) to 3 s (638 irreducible k-points) on 4 vCPUs (AMD EPYC), summing to 9 s.", "Together these used 22 vCPU-minutes."]}}